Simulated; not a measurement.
{"step": "Rh(Me-amd)* + H* → Rh* + HMe-amd*", "abbreviations": {"HMe-amd": "N,N'-dimethylacetamidine, C4H10N2", "Me-amd": "N,N'-dimethylacetamidinate, C4H9N2"}, "face": "MnP-type RhSi(011)", "about": "Part of a network of reactions for the thermal atomic layer deposition of RhSi on itself. The slab was cut from the crystal at rev-vdW-DF2's lattice (a = 5.570, b = 3.107, c = 6.393 Å), and is 7.0 Å thick, with its lowest 50% of atoms held and Si outermost. In rev-vdW-DF2 it had the lowest surface energy of 38 endings of 9 low-index faces that aren't polar, each in its smallest cell, at chemical potentials midway between those of the film's equilibria with its two neighbouring solids. In rev-vdW-DF2's tests of this slab with Cl, CO and an adatom, a finer k-mesh than the energies' moved an energy of adsorption by up to 0.02 eV (1.2%), and more held layers by 0.05 eV (3.8%), where the percentages are of those energies' mean size. The film is taken to be this form of the crystal, though it may grow in another, or be amorphous.", "method": "Plane-wave PAW DFT in our DFT code. rev-vdW-DF2 made the structures and vibrations, from starts that learned potentials proposed, and r²SCAN+rVV10, optB88-vdW and RPBE are single points on those structures. optB88-vdW is close kin to rev-vdW-DF2, so their agreement shows little, and RPBE has no dispersion, so it binds large fragments too weakly. A star marks what is adsorbed. Each fragment is alone in its cell on a clean face, where a film that grows is crowded and rough. Energies are electronic, with no zero-point energy unless they say so. The slab is Rh48Si48, with its lowest 48 atoms held, in a cell of 1.58 nm² by 25 Å, with a dipole correction. Its k-mesh is 2×2 shifted for structures and 2×2 shifted for energies, which are extrapolated from a Gaussian smearing of 0.2 eV. Each energy had a search for lower electronic states. rev-vdW-DF2's also tested for a magnet, and the other methods have spin only where it found one. Wavenumbers are with the slab held still, so by the reduced mass the stretch of a bond to one of its atoms is too low, by up to about half where that atom is much the lighter. Reactants and products are each at their lowest found, and apart, from runs that aren't among those timed here. Atoms count as bonded within 1.22 times the sum of their covalent radii plus 0.1 Å, and hollows of different stacking aren't told apart.", "search": "The learned potential PET-MAD began 32 scans, and refined the lowest, which it also tried at 24 other places. Another learned potential climbed from 32 copies of the lowest tops. DFT tried 2 of the lowest paths, and a lower one may exist. Moves between sites and conformers are taken to be faster than the step. One calculator jumped between all these structures, which is the likely cause of any warning on its trajectory's energy.", "known_errors": ["Against 15 barriers of small molecules on Ru, Rh, Ir and NiAl, derived from measurements (three are those of functionals that match molecular beams, one of them RPBE), the mean absolute error was 0.41 eV (46% of the mean size) in rev-vdW-DF2, 0.50 (55%) in r²SCAN+rVV10, 0.35 (39%) in optB88-vdW and 0.16 (18%) in RPBE. On average rev-vdW-DF2 put the 7 from the gas 0.56 eV (77%) too low, the 5 splittings on the surface 0.29 eV (31%) too low and the 3 recombinations 0.28 eV (22%) too high. In rev-vdW-DF2, 29 differences between them of over 0.2 eV (0.87 on average) were 58% off, and 86% had the right sign. So rev-vdW-DF2 missed our pass mark (0.2 eV and 25%, with differences under 50% off and 85% right in sign). RPBE met it. Trends between faces are barely tested. No measured case had a halogen, a precursor or a large ligand, or was on Mo or a silicide.", "In all 26 whole reactions that were checked against tabulated enthalpies (of metal halides, carbonyls and RuO₄), all four methods put the way from the gaseous precursor to the film too far uphill, by a mean 1.6 to 1.9 eV a molecule (47% to 57% of the mean size). Their spread doesn't show this error, and how it's shared among the steps is unknown.", "A random 162 steps were searched again on PET-MAD alone, about three times as hard and from another seed. In rev-vdW-DF2 its top was over 0.1 eV lower (about 14% of a typical barrier) in 24, and that much higher in 11. Only 10 of the lower ones were converged saddles that lead to the products, and those were at most 0.5 eV lower.", "As a test of the program alone, VASP made r²SCAN+rVV10 single points on the same structures for 1099 steps of smaller fragments without spin. Its barriers differed from our DFT code's by a mean 0.004 eV (0.6% of their mean size), and by at most 0.03."], "outcome": "The top is a saddle that was converged on DFT's forces, with a negative curvature along its mode. DFT relaxations from its two sides gave the structures before and after it. Those could stop at 0.05 eV/Å, so either may be a shelf and no true minimum. It's the highest point of a path of several stages, not all of which DFT followed.", "top_above_the_reactants_eV": {"rev-vdW-DF2": 0.82, "r²SCAN+rVV10": 0.88, "optB88-vdW": 0.94, "RPBE": 0.86, "range": "0.12 eV, 14% of their mean size (0.12 eV without RPBE)"}, "reaction_energy_eV": {"rev-vdW-DF2": 0.44, "r²SCAN+rVV10": 0.54, "optB88-vdW": 0.5, "RPBE": 0.23, "range": "0.31 eV, 73% of their mean size (0.10 eV without RPBE)", "signs": "agree"}, "rates": {"about": "By transition-state theory, at kT/h over the highest in free energy of the top and the two sides, with no tunnelling, diffusion or count of equivalent paths. Where two fragments meet, a constant is per site, and is to be multiplied by both coverages. The adsorbate's atoms vibrate harmonically on a rigid slab, with imaginary modes and those under 50 cm⁻¹ raised to that, which understates the entropy of what is loosely bound.", "°C": [200, 300, 400], "forward": {"rev-vdW-DF2_zero_point_change_to_the_top_eV": -0.06, "rev-vdW-DF2_prefactor_over_the_top_at_300_°C_per_s": "3.7e+12", "log10_rate_constant_per_s": {"rev-vdW-DF2": [4.5, 5.9, 6.9], "r²SCAN+rVV10": [3.8, 5.4, 6.5], "optB88-vdW": [3.2, 4.8, 6.0], "RPBE": [3.9, 5.5, 6.6], "range": [1.3, 1.1, 0.9], "range_without_RPBE": [1.3, 1.1, 0.9]}}, "backward": {"rev-vdW-DF2_zero_point_change_to_the_top_eV": -0.16, "rev-vdW-DF2_prefactor_over_the_top_at_300_°C_per_s": "4.9e+11", "log10_rate_constant_per_s": {"rev-vdW-DF2": [9.4, 9.8, 10.1], "r²SCAN+rVV10": [9.8, 10.2, 10.4], "optB88-vdW": [8.7, 9.3, 9.6], "RPBE": [6.7, 7.6, 8.2], "range": [3.1, 2.6, 2.2], "range_without_RPBE": [1.1, 0.9, 0.8]}}}, "in_rev-vdW-DF2": {"apart": {"Rh(Me-amd)*": "Rh to 4 Rh and 2 Si; N to 1 Si", "H*": "H to 1 Si", "Rh*": "Rh to 4 Rh and 2 Si", "HMe-amd*": "N to 1 Si"}, "along_the_path": {"before": {"eV_against_the_top_on_the_structures_mesh": -0.27, "parting_Rh1–N12_Å": 2.08, "forming_N12–H17_Å": 2.43, "bonded": "Rh to 4 Rh and 2 Si; N to 1 Si; H to 1 Rh and 1 Si"}, "top": {"eV_against_the_top_on_the_structures_mesh": 0.0, "parting_Rh1–N12_Å": 2.18, "forming_N12–H17_Å": 1.5, "bonded": "Rh to 4 Rh and 2 Si; N to 1 Si; H to 1 Rh"}, "after": {"eV_against_the_top_on_the_structures_mesh": -0.32, "parting_Rh1–N12_Å": 2.3, "forming_N12–H17_Å": 1.06, "bonded": "Rh to 4 Rh and 2 Si; N to 1 Si"}}, "at_the_top": {"bonds_to_the_slab_Å": {"Rh1–Si(s)": [2.28, 2.38], "Rh1–Rh(s)": [2.67, 2.7, 2.84, 2.99], "N6–Si(s)": [1.86], "H17–Rh(s)": [1.68]}, "own_bonds_Å": {"C2–N6": 1.47, "N6–C7": 1.34, "C7–C8": 1.5, "Rh1–N12": 2.18, "C7–N12": 1.36, "N12–C13": 1.47}, "bader_charge_e": -0.76, "bader_charges_e": {"Rh1": -0.35, "C2": 0.31, "N6": -1.37, "C7": 0.98, "C8": 0.02, "N12": -1.03, "C13": 0.31}, "work_function_eV": {"clean": 4.84, "with_it": 3.7}, "d_band_centre_of_the_bonded_atoms_when_clean_eV": -2.06, "largest_move_of_a_slab_atom_Å": 0.29, "wavenumbers_cm-1": "724i 47 78 92 120 135 149 167 180 193 212 240 248 259 320 361 412 508 552 619 806 840 948 1001 1019 1081 1090 1113 1118 1147 1253 1344 1363 1379 1412 1415 1431 1439 1446 1451 1461 1497 2924 2924 2944 2991 2993 2999 3016 3024 3073", "structure_Å": "Rh1 0.00 0.00 0.88; C2 -3.99 2.28 2.69; H3 -4.33 1.48 3.37; H4 -3.95 3.23 3.24; H5 -4.74 2.38 1.89; N6 -2.70 1.95 2.07; C7 -1.61 1.87 2.84; C8 -1.74 2.16 4.31; H9 -2.65 1.70 4.72; H10 -0.88 1.77 4.88; H11 -1.81 3.24 4.49; N12 -0.39 1.59 2.33; C13 0.82 1.92 3.11; H14 0.72 2.88 3.64; H15 1.65 2.00 2.41; H16 1.05 1.13 3.84; H17 -0.32 2.39 1.06; Si(s) 0.07 0.01 -1.50; Rh(s) -2.26 -0.29 -0.80; Rh(s) 2.15 1.19 -0.81; Rh(s) -0.53 2.20 -0.59; Rh(s) -0.22 -2.23 -0.56; Si(s) 1.93 -1.06 0.28; Si(s) -2.76 1.88 0.22"}}, "run_times": ["a search for a fragment's poses with the learned potential PET-MAD (112 atoms): 1,190 s on 16 vCPUs (AMD EPYC).", "a search for a step's saddles with the learned potential PET-MAD (113 atoms): 2,280 s on 16 vCPUs (AMD EPYC).", "rev-vdW-DF2 search for a saddle and its ends in our DFT code, with the learned potential PET-MAD choosing the steps, 2 runs (113 atoms): 900 to 945 s each on 16 vCPUs (AMD EPYC, Intel Xeon).", "rev-vdW-DF2 relaxation of a slab in our DFT code (96 atoms): 34 s on 16 vCPUs (AMD EPYC).", "rev-vdW-DF2 single point on a slab in our DFT code, with a search for lower electronic states, 3 runs (96 to 113 atoms): 30 to 418 s each on 16 vCPUs (AMD EPYC).", "r²SCAN+rVV10 single point on a slab in our DFT code, with a search for lower electronic states, 2 runs (96 to 113 atoms): 138 to 673 s each on 16 vCPUs (AMD EPYC, Intel Xeon).", "optB88-vdW single point on a slab in our DFT code, with a search for lower electronic states, 2 runs (96 to 113 atoms): 26 to 104 s each on 16 vCPUs (AMD EPYC, Intel Xeon).", "RPBE single point on a slab in our DFT code, with a search for lower electronic states, 2 runs (96 to 113 atoms): 19 to 55 s each on 16 vCPUs (AMD EPYC, Intel Xeon).", "searches for saddles and their ends with a learned potential, and not DFT (113 atoms): 10 s on one shared H100.", "rev-vdW-DF2 force constants of an adsorbate by finite differences in our DFT code, 3 runs (113 atoms): 732 to 785 s each on 16 vCPUs (AMD EPYC)."]}